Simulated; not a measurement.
{"formula": "Li6Ni2O7", "space_group": "P-1", "property": "effective masses", "method": {"name": "r²SCAN+U without spin–orbit coupling or phonons, as the bare bands' conductivity masses, averaged over each edge's carriers at 300 K", "program": "The DFT code and BoltzTraP2 26.3.1", "known_error": "We have no test on the edges of a gap that may lie between d levels, whose masses depend strongly on the functional and the U."}, "notes": ["A carrier's mass is the harmonic mean over directions.", "The distance to the next band is the least at one k-point, among the states within 0.1 eV of the edge.", "Coordinates of k are in the reciprocal axes of the conventional cell.", "The remaining notes are on the crystal's structure and ground state.", "In a compound of low-spin Fe, Co or Ni without moments, the gap in r²SCAN+U can be too wide as well as too narrow."], "caution": "Some of these results are doubtful; see the notes after them.", "structure": {"cell": {"a": 4.831, "b": 4.911, "c": 5.625, "alpha": 87.87, "beta": 73.49, "gamma": 78.82}, "sites": [["Li", "2i", 0.2711, 0.58, 0.4413], ["Li", "2i", 0.2695, 0.1329, 0.1693], ["Li", "2i", 0.2804, 0.1345, 0.7026], ["Ni", "2i", 0.2465, 0.6292, 0.9352], ["O", "1a", 0, 0, 0], ["O", "2i", 0.0043, 0.5072, 0.7732], ["O", "2i", 0.4644, 0.7618, 0.6446], ["O", "2i", 0.4879, 0.7121, 0.1172]], "relaxed_in": "r²SCAN+U (U = 2.4 eV on Ni)", "starting_structure": "a calculated one from the Open Quantum Materials Database"}, "values": {"electron_mass_mₑ": 2.6, "electron_masses_by_direction_mₑ": {"at 12° from [1−10]": 1.4, "at 20° from the normal to the ab plane": 2.8, "at 15° from [111]": 14}, "electron_density_of_states_mass_mₑ": 4.8, "effective_density_of_conduction_states_at_300_K_per_cm3": 2.6e+20, "conduction_bottom_at": "Γ", "distance_to_the_next_conduction_band_eV": 0.51, "hole_mass_mₑ": 3.0, "hole_masses_by_direction_mₑ": {"at 16° from [1−1−1]": 1.5, "at 7° from [01−1]": 4.0, "at 15° from [110]": 11}, "hole_density_of_states_mass_mₑ": 5.7, "effective_density_of_valence_states_at_300_K_per_cm3": 3.4e+20, "valence_top_at": "near k = (0.12, −0.36, 0.48)", "distance_to_the_next_valence_band_eV": 0.23}, "ground_state": {"method": "r²SCAN+U", "program": "dft", "energy_above_hull_meV_per_atom": 60, "magnetic_order": "none"}, "notes_on_the_results": {"notes": ["The gap of these bands, 0.93 eV, is well under HSE06's with spin–orbit coupling, 2.03, but HSE06 can overstate the gaps of such compounds, so either may be the nearer."]}, "run_times": {"this_property": ["r²SCAN+U single point with band energies, 6 runs (15 atoms, 320 k-points): from 10 s (bands at 1 k-point) to 26 s (bands at 320 k-points) on 16 vCPUs (Intel Xeon), summing to 1.8 min.", "BoltzTraP2, band interpolation and Boltzmann transport (15 atoms, 4 bands, 788 irreducible k-points): 19 s on 4 vCPUs (Intel Xeon).", "Together these used 30 vCPU-minutes."]}}